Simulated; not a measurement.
{"formula": "W2Mn5SiB2", "space_group": "P4/mbm", "property": "electric field gradients and quadrupole couplings", "method": {"name": "r²SCAN", "program": "dft", "known_error": "In our tests on 74 crystals, none a known magnet or with a U, 83 quadrupole couplings lay typically 10% from the measured ones, but small ones can be far off, and in four salts with nearly degenerate d orbitals Fe's Mössbauer splittings were mostly 1.6 to 3 times too large."}, "notes": ["The gradients are for atoms at rest. Vzz is the tensor's principal value of largest size. A coupling is the size of eQVzz/h, for the isotope's tabulated quadrupole moment Q (Stone, IAEA, INDC(NDS)-0833, 2021). A site's number counts its element's sites in the structure's order.", "Spin–orbit coupling is left out, which can move the gradients at and beside W. In our tests it moved some heavy elements' by next to nothing, and Bi's in Bi₂Se₃ by over half.", "We haven't compared a gradient at W with measurement, so the known error doesn't cover it.", "The gradients are those of the magnetic state, whose order, uneven filling of the orbitals or slight distortion can give a site a gradient or an asymmetry that the structure's symmetry forbids. Where it makes a site's atoms differ, the largest is given. An NQR line leaves out the hyperfine field of that order, which would split it.", "The remaining notes are on the crystal's structure and ground state.", "r²SCAN can give a metal moments that are too large, or that the real one lacks, and can choose the wrong order."], "caution": "The crystal's structure or ground state is in some doubt; see the notes after the results.", "structure": {"cell": {"a": 8.506, "c": 2.933}, "sites": [["W", "4g", 0.1767, 0.6767, 0], ["Mn", "2c", 0, 0.5, 0.5], ["Mn", "8j", 0.0635, 0.2139, 0.5], ["Si", "2a", 0, 0, 0], ["B", "4g", 0.3757, 0.8757, 0]], "relaxed_in": "r²SCAN", "starting_structure": "a calculated one from the Alexandria database"}, "values": {"sites": {"W": {"Vzz_1e21_V_per_m2": 21.2, "asymmetry": 0.5}, "Mn1": {"Vzz_1e21_V_per_m2": 5.54, "asymmetry": 0.36, "isotope": "55Mn", "quadrupole_coupling_size_MHz": 44.2, "highest_NQR_line_MHz": 12.9}, "Mn2": {"Vzz_1e21_V_per_m2": 3.51, "asymmetry": 0.39, "isotope": "55Mn", "quadrupole_coupling_size_MHz": 28.0, "highest_NQR_line_MHz": 8.16}, "Si": {"Vzz_1e21_V_per_m2": 0.56, "asymmetry": 0.0}, "B": {"Vzz_1e21_V_per_m2": -0.35, "asymmetry": 0.03, "Vzz_axis": "along c", "isotope": "11B", "quadrupole_coupling_size_MHz": 0.347, "highest_NQR_line_MHz": 0.173}}}, "ground_state": {"method": "r²SCAN", "program": "dft", "energy_above_hull_meV_per_atom": 148, "magnetic_order": "antiferromagnetic", "kind_of_order_is_decided_in_this_method": false}, "notes_on_the_results": {"notes": ["By Löwdin's projections, B's p orbital along the axis of Vzz holds 0.94 electrons, and the two across it 0.96 each on average. These counts move charge from anions to cations, so they compare only between sites with like neighbours, and to about 0.03 electron. In our tests an imbalance of under 0.2 electron followed the gradient poorly.", "At W, Mn1, Mn2 and Si, a coarser mesh of k-points may change the gradient by up to a quarter, or by 0.04 × 10²¹ V/m² where it is small.", "The remaining notes are on the crystal's structure and ground state.", "The magnetic order is undecided, since the lowest states are too close to rank with confidence."]}, "run_times": {"this_property": ["r²SCAN single point with electric field gradients, 2 runs (40 atoms, spin-polarised): 82 s (175 k-points) and 3.1 min (250 k-points) on 16 vCPUs (AMD EPYC).", "r²SCAN single point (40 atoms, 192 k-points, spin-polarised): 1.9 min on 16 vCPUs (AMD EPYC).", "Together these used 1.7 vCPU-hours."]}}